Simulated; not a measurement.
{"formula": "Ca3RhGa3", "space_group": "C2/m", "property": "relaxed structure and formation energy", "method": {"name": "r²SCAN", "program": "dft", "known_error": "On alloys and other crystals with few anions or none in our tests, it missed measured formation enthalpies by 0.05 eV per atom and volumes by 1.5% on average. Its competing phases and elements may have used any of our builds. Put on one zero, their energies agreed within 0.13 meV per atom in nine of ten, but about one magnetic run in fifty ended in another state."}, "notes": ["A learned potential took the relaxation's first steps, and DFT finished it. No distortion of lower symmetry was looked for, except any that an order of spins or orbitals brings, so the crystal may be unstable against one.", "The hull is built from a list of measured and predicted phases of these elements, in the same method. Most of those were relaxed by a learned potential and then loosely by DFT, which in a few left the potential's cell as it was.", "In our tests the cohesive energies of 22 transition metals missed by 0.4 eV per atom on average, and a compound carries its elements' errors in proportion.", "The states at the Fermi level are averaged over about 0.1 eV.", "A label such as Ca1 counts that element's sites, in the structure's order.", "The formation energy is relative to fcc Ca, fcc Rh and α-Ga.", "Our list of phases has no other structure of this formula, so none was compared."], "values": {"formation_energy_eV_per_atom": -0.609, "energy_above_hull_meV_per_atom": 24, "cohesive_energy_eV_per_atom": 3.5, "band_gap_eV": 0.0, "states_at_fermi_level_per_eV_per_atom": 0.6, "unenhanced_sommerfeld_coefficient_mJ_per_K2_per_mol_of_atoms": 1.4, "density_g_per_cm3": 4.39, "volume_Å3_per_atom": 23.36, "magnetic_order": "none", "dimensions_of_bonding": 3, "is_polar": false, "nearest_neighbours_Å": {"Rh–Ga": 2.49, "Ga–Ga": 2.57, "Ca–Ga": 3.05, "Ca–Rh": 3.12}, "neighbours": {"Ca1": "4 Rh (3 at 3.12 and 1 at 3.24 Å), 7 Ga at 3.15 to 3.31 Å and 3 Ca (1 at 3.63 and 2 at 3.71 Å)", "Ca2": "7 Ga at 3.14 to 3.31 Å and 6 Ca at 3.69 to 3.88 Å", "Ca3": "6 Ga at 3.05 to 3.29 Å, 2 Rh at 3.49 Å and 6 Ca at 3.70 to 3.89 Å", "Rh": "4 Ga (2 at 2.49, 1 at 2.50 and 1 at 2.51 Å), 6 Ca (3 at 3.12, 1 at 3.24 and 2 at 3.49 Å) and 2 Rh at 3.37 Å", "Ga1": "3 Rh (2 at 2.49 and 1 at 2.50 Å), 1 Ga at 2.99 Å and 6 Ca at 3.05 to 3.31 Å", "Ga2": "2 Ga at 2.57 and 2.59 Å (117° apart) and 7 Ca at 3.14 to 3.18 Å", "Ga3": "1 Rh at 2.51 Å, 1 Ga at 2.59 Å (Rh–Ga–Ga 127°) and 7 Ca at 3.06 to 3.31 Å"}, "lowest_mixture_of_other_formulas": [{"formula": "CaGa", "space_group": "Cmcm", "share_of_atoms": 0.571, "formation_energy_eV_per_atom": -0.534, "structure_is_from": "the Materials Project"}, {"formula": "CaRhGa", "space_group": "P4/nmm", "share_of_atoms": 0.429, "formation_energy_eV_per_atom": -0.764, "structure_is_from": "Alexandria"}], "energy_above_that_mixture_meV_per_atom": 24}, "structure": {"cell": {"a": 10.788, "b": 4.436, "c": 14.677, "beta": 111.37}, "sites": [["Ca", "4i", 0.0265, 0, 0.3849], ["Ca", "4i", 0.1032, 0, 0.9236], ["Ca", "4i", 0.2546, 0, 0.2318], ["Rh", "4i", 0.2592, 0, 0.5885], ["Ga", "4i", 0.3514, 0, 0.4546], ["Ga", "4i", 0.396, 0, 0.9212], ["Ga", "4i", 0.4349, 0, 0.7572]], "relaxed_in": "r²SCAN", "before_relaxation": {"source": "a calculated one from the Alexandria database", "space_group": "C2/m", "cell": {"a": 10.915, "b": 4.405, "c": 14.82, "beta": 110.92}, "sites": [["Ca", "4i", 0.0265, 0, 0.385], ["Ca", "4i", 0.1051, 0, 0.9229], ["Ca", "4i", 0.2531, 0, 0.2328], ["Rh", "4i", 0.2615, 0, 0.591], ["Ga", "4i", 0.3527, 0, 0.4548], ["Ga", "4i", 0.3946, 0, 0.9215], ["Ga", "4i", 0.4412, 0, 0.7581]]}}, "notes_on_the_results": {"notes": ["The relaxed crystal is itself among the listed phases, one from Alexandria.", "No moments survive from a start with parallel spins."]}, "run_times": {"relaxation_and_ground_state": ["The learned potential PET-MAD, first guess at the structure, which DFT may not use (14 atoms): 16 s on 4 vCPUs (Intel Xeon).", "r²SCAN single point, 2 runs (14 atoms): 25 s (120 k-points, light settings) and 40 s (36 k-points, spin-polarised) on 4 vCPUs (AMD EPYC).", "r²SCAN single point, 2 runs (14 atoms): 17 s (120 k-points, spin-polarised, light settings) and 19 s (288 k-points) on 16 vCPUs (AMD EPYC).", "r²SCAN relaxation (14 atoms, 144 k-points, 5 steps): 17 s on 16 vCPUs (AMD EPYC).", "r²SCAN single point with band energies (14 atoms, 144 k-points, bands at 232 k-points): 33 s on 16 vCPUs (AMD EPYC).", "Together these used 28 vCPU-minutes."]}}